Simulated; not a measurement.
{"formula": "ScHfSi2", "space_group": "Amm2", "property": "Bader charges", "method": {"name": "r²SCAN, with Bader's analysis of the density", "program": "our DFT code", "known_error": "In our tests on over 100 crystals, our DFT code's and VASP's mean charges of an element differed by 0.01 e in the median, and by about 0.3 e at most, in perchlorates, where our DFT code's match a calculation with all the electrons."}, "notes": ["A Bader charge is not an oxidation state: in a salt it's usually smaller, and in an alloy it also counts how the atoms share the space.", "Our own script averages the atoms' charges, and gives any maximum of the density on a bond between two like atoms of a non-metal or metalloid to those atoms.", "Electrons between the atoms, as in an electride, count as an atom's unless the density has a maximum there.", "The values leave out spin–orbit coupling."], "values": {"mean_charges_e": {"Sc": 1.46, "Hf": 1.33, "Si": -1.4}, "mean_basin_volumes_Å3": {"Sc": 11.0, "Hf": 15.6, "Si": 21.4}}, "structure": {"cell": {"a": 3.701, "b": 3.821, "c": 9.835}, "sites": [["Sc", "2a", 0, 0, 0], ["Hf", "2b", 0.5, 0, 0.283], ["Si", "2a", 0, 0, 0.7245], ["Si", "2b", 0.5, 0, 0.5618]], "relaxed_in": "r²SCAN", "starting_structure": "a calculated one from the Materials Project"}, "ground_state": {"method": "r²SCAN", "program": "our DFT code", "energy_above_hull_meV_per_atom": 16, "magnetic_order": "none"}, "run_times": {"this_property": ["Our DFT code, r²SCAN single point with Bader charges (4 atoms, 3,240 k-points): 38 s on 4 vCPUs (AMD EPYC)."]}}